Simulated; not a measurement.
{"formula": "CoRu3", "space_group": "P-6m2", "property": "orbital make-up of the electronic states", "method": {"name": "r²SCAN, with Löwdin's projections of the states", "program": "our DFT code", "known_error": "In our tests on 61 crystals, our DFT code and VASP agreed within 0.05 eV on a centre and 1 point on a share nine times in ten, but another choice of orbitals often changes a share by 10 to 60% of itself, and typically moves a centre by 0.1 eV, or by 0.3 for an early metal's d and 0.7 for a metal's p."}, "notes": ["Our DFT code projects the states on free atoms' orbitals, made orthogonal by Löwdin's method, and our own script averages over energy, so counts and shares are approximate.", "A shell's centre is the mean energy of the middle 80% of its filled states, over all its element's atoms, and its marks are the means around their 10% and 90% points. Its count includes its share of the bonds, so a formally empty shell has one too.", "Energies are from the Fermi level, and states are counted down to −12 eV. A shell may have gaps between its marks, so its centre is a mean and needn't be a level. Weight in a distant band can pull a mark far out, and the centre too.", "Densities of states are of both spins, and are converged to about 5%, except beside narrow peaks and in dips. Those at the Fermi level are averaged over about 0.1 eV, so beside a steep edge they take in its tail.", "The rest of the states lies in shells that aren't named, such as most elements' outer s, or in no orbital, as between the atoms. Most metals' empty p shells aren't projected on, so their neighbours' counts and shares take in part of that weight.", "The remaining notes are on the crystal's structure and ground state.", "r²SCAN puts the magnetic metals Cr, Fe and Co too low in energy beside many of their compounds, so one that has been made can seem unstable, most of all where that element is among its competing phases.", "r²SCAN can give a metal moments that are too large, or that the real one lacks, and can choose the wrong order."], "values": {"filled_shells": {"Co 3d": {"electrons_per_atom": 7.7, "centre_eV": -2.55, "lower_mark_eV": -4.6, "upper_mark_eV": -0.7}, "Ru 4d": {"electrons_per_atom": 7.2, "centre_eV": -3.3, "lower_mark_eV": -5.8, "upper_mark_eV": -0.9}}, "states_at_the_fermi_level_per_eV_per_atom": 0.81, "mean_states_per_eV_per_atom_in_ranges_from_the_fermi_level": {"−1.5 to 0 eV": 1.12, "−0.3 to 0 eV": 0.82, "0 to 0.3 eV": 0.85, "0 to 1.5 eV": 1.19}, "shares_at_the_fermi_level_percent": {"Ru 4d": 64, "Co 3d": 27, "the rest": 8}, "states_at_the_fermi_level_per_eV_per_atom_of_its_element": {"Co 3d": 0.89, "Ru 4d": 0.69}}, "structure": {"cell": {"a": 2.677, "c": 8.337}, "sites": [["Co", "1a", 0, 0, 0], ["Ru", "1b", 0, 0, 0.5], ["Ru", "2h", "1/3", "2/3", 0.2462]], "relaxed_in": "r²SCAN", "starting_structure": "an ordered model of a disordered alloy, made by putting other elements into a structure from the Materials Project or the Crystallography Open Database and relaxing it with the learned potential PET-OMat"}, "ground_state": {"method": "r²SCAN", "program": "our DFT code", "energy_above_hull_meV_per_atom": 108, "magnetic_order": "ferromagnetic"}, "notes_on_the_results": {"notes": ["Within 1.5 eV of the Fermi level the density of states, per eV and atom and averaged over about 0.1 eV, is highest (1.72) at +1.45 eV. Within 1.5 eV of the Fermi level it is lowest (0.81) at the Fermi level."]}, "run_times": {"this_property": ["Our DFT code, r²SCAN single point with density of states (4 atoms, 1,125 k-points, 6,272-point k-mesh for the density of states, spin-polarised): 48 s on 4 vCPUs (AMD EPYC)."]}}